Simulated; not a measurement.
{"formula": "BaLuSi4N7", "space_group": "P6_3mc", "property": "spin–orbit splittings at the band edges", "method": {"name": "r²SCAN with spin–orbit coupling", "program": "dft", "known_error": "In our tests on 11 semiconductors with no atom heavier than tellurium, r²SCAN's split-off energies were typically 5% under the measured ones (in Carrier and Wei, arXiv:cond-mat/0403409), while its gaps are usually too narrow, and its spin splittings have had only one test against measurement (Sakano et al., arXiv:1205.3005)."}, "notes": ["The bands, and so the gap, were made self-consistent with spin–orbit coupling, with no atom moved.", "The remaining notes are on the crystal's structure and ground state.", "The gap in r²SCAN is typically 20 to 30% too narrow, by our tests."], "values": {"r²SCAN_gap_without_the_coupling_eV": 3.57, "r²SCAN_gap_with_the_coupling_eV": 3.55, "valence_top_at": "M", "conduction_bottom_at": "Γ", "valence_spin_splitting_meV": 0, "valence_spin_splitting_coefficient_α_eV_Å": "under 0.05", "conduction_spin_splitting_meV": 0, "conduction_spin_splitting_coefficient_α_eV_Å": 0.05}, "structure": {"cell": {"a": 6.017, "c": 9.796}, "sites": [["Ba", "2b", "1/3", "2/3", 0], ["Lu", "2b", "1/3", "2/3", 0.3738], ["Si", "2a", 0, 0, 0.4507], ["Si", "6c", 0.1741, 0.8259, 0.6837], ["N", "2a", 0, 0, 0.2593], ["N", "6c", 0.154, 0.846, 0.51], ["N", "6c", 0.4889, 0.5111, 0.7377]], "relaxed_in": "r²SCAN", "starting_structure": "a guess, made by putting other elements into another crystal's structure, and relaxing or resizing it with learned potentials"}, "ground_state": {"method": "r²SCAN", "program": "dft", "energy_above_hull_meV_per_atom": 0, "magnetic_order": "none"}, "notes_on_the_results": {"notes": ["Without the coupling, the conduction edge at Γ has three levels within 36 meV. With it, the second pair of levels there lies 26 meV higher than the first, and the third 50 meV higher. The closest fit to one threefold level has a split-off energy of 30 meV. That doesn't count as a value, since unrelated levels can fit so small an energy by chance.", "Without the coupling, the valence edge isn't a threefold level that lies clear of the other bands, so it gets no split-off energy.", "Spins at the valence edge: the band's two branches lie within 1 meV of each other. Near M they have no splitting that is linear in k, or one with a coefficient under 0.05 eV Å. The fit gives about 0.012, which is too small to be resolved here.", "Spins at the conduction edge: the band's two branches lie within 1 meV of each other. Near Γ they part by 2αk, with a linear coefficient α of 0.05 eV Å across [0 0 1] and next to nothing along it. The two branches carry next to no spin. What they have is about 2% of a full spin, and its share on one axis, 50%, doesn't count."]}, "run_times": {"this_property": ["r²SCAN+SOC single point with band energies (26 atoms, 48 k-points, with a search for the band edges over many further k-points): 61 s on 16 vCPUs (AMD EPYC)."]}}